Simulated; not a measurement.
{"formula": "K2CuGa3Se6", "space_group": "C2/c", "property": "each d shell's own U and V, and the gap and moments with them", "method": {"name": "linear response for U and V in r²SCAN, starting from the crystal as relaxed in r²SCAN+rVV10", "program": "dft", "settings": {"element": "Cu"}, "run_in": "r²SCAN+U+V", "as_run": ["Linear response in the DFT code, in r²SCAN, gives this crystal no U. Cu has a full d shell, with every orbital at least 97% filled, and a full shell barely responds to a shift of its levels, so that a U from it would mean nothing."], "in_general": "U, the repulsion within a d shell, and V, that with the ligands' p shells, come from their occupations' response to shifted levels, self-consistently in r²SCAN, on the ground state's structure and magnetic order. A U belongs to its functional and orbitals, here the 2+ ions'. Gaps missed measured ones by 0.4 eV on average in chlorides, bromides and chalcogenides, and 1 in oxides. MnF₂'s is over 3 eV too narrow. The DFT code calculates the states, their responses and each U and V. Our own scripts take means, gaps and orbitals' shares from its outputs, and the middle of any V that it gives only as a range."}, "values": {"mean_U_by_linear_response_in_r²SCAN_in_eV": null, "mean_V_to_the_ligands_by_linear_response_in_r²SCAN_in_eV": null, "band_gap_by_r²SCAN+U+V_in_eV": null, "band_gap_by_r²SCAN+U_with_its_own_U_and_no_V_in_eV": null, "largest_moment_of_an_atom_by_r²SCAN+U+V_in_μB": null}, "structure": {"cell": {"a": 10.986, "b": 11.01, "c": 20.649, "beta": 97.7}, "sites": [["K", "8f", 0.0861, 0.1924, 0.0811], ["K", "8f", 0.1706, 0.4331, 0.4187], ["Cu", "8f", 0.2505, 0.3129, 0.2501], ["Ga", "4e", 0, 0.0576, 0.25], ["Ga", "4e", 0, 0.5679, 0.25], ["Ga", "8f", 0.0336, 0.1874, 0.8817], ["Ga", "8f", 0.2173, 0.437, 0.6192], ["Se", "8f", 0.0867, 0.3003, 0.5484], ["Se", "8f", 0.1008, 0.4336, 0.1814], ["Se", "8f", 0.114, 0.0569, 0.6798], ["Se", "8f", 0.1349, 0.1922, 0.3186], ["Se", "8f", 0.1497, 0.3177, 0.82], ["Se", "8f", 0.1887, 0.0741, 0.9518]], "relaxed_in": "r²SCAN+rVV10", "starting_structure": "a measured one from the Crystallography Open Database"}, "notes_on_the_results": {"notes": ["Linear response in the DFT code, in r²SCAN, gives this crystal no U. Cu has a full d shell, with every orbital at least 97% filled, and a full shell barely responds to a shift of its levels, so that a U from it would mean nothing."]}, "run_times": {"this_calculation": ["r²SCAN+U+V ground state (48 atoms, 4 k-points): 40 s on 60 vCPUs (Intel Xeon)."]}}